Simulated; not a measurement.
{"series": "The ions of RuOIₙ, in the gas", "what_changes": "the number of I ligands, n", "about": "These values are gathered from the members' own records, and the series may have further members that aren't given here. A pair of members is compared in the methods that have both. The methods disagree on it if two put it in opposite orders, each by more than any stated margin, and it's otherwise too close to tell if one is within that margin. Signs are counted likewise. A percentage is null where the mean size is within the margin. Agreement between methods doesn't show that they're right.", "quantities": [{"quantity": "the vertical ionisation energy, in eV", "methods_and_checks": ["Single points in PySCF, in a triple-zeta basis with diffuse functions (quadruple zeta for CCSD(T)), on ωB97X-D3(BJ) structures, with a shared spin–orbit shift and, unless the value is vertical, zero-point energy. A member may never have been made. The check that follows covers only the members that are marked as within it. On 24 measured vertical ionisation energies of transition metals' compounds (d⁰ and d¹⁰ halides and oxides, metallocenes and two carbonyls), ωB97M-V is off by a mean of 0.22 eV (2.3%), which passes the limit of 5% that was set beforehand, as do its trends."], "members": [{"member": "RuO", "note": "It's within the check.", "ωB97M-V": 8.41, "PBE0-D3(BJ)": 8.65, "r²SCAN-D4": 8.79, "B2GP-PLYP-D3(BJ)": 8.48, "CCSD(T)": 8.56}, {"member": "RuOI", "note": "In ωB97M-V, RuOI⁺ at the neutral's structure is a mixture of spins (⟨S²⟩ is 2.77, against 2.00 for a pure triplet), and no energy is corrected for that. The run of RuOI⁺ at the neutral's structure with spin–orbit coupling didn't converge in its own spin, so its values lack that shift. Its own record has more doubts.", "ωB97M-V": 9.24, "PBE0-D3(BJ)": 9.11, "r²SCAN-D4": 8.9, "B2GP-PLYP-D3(BJ)": 9.21, "CCSD(T)": 9.13}, {"member": "RuOI2", "note": "The methods disagree on the spin of RuOI2: the triplet is lower in r²SCAN-D4, by up to 0.02 eV. The relaxed RuOI2 is taken as the singlet in every method. In the reference determinant of B2GP-PLYP-D3(BJ), RuOI2⁺ at the neutral's structure is a mixture of spins (⟨S²⟩ is 0.91, against 0.75 for a pure doublet), which makes B2GP-PLYP-D3(BJ) less sure.", "ωB97M-V": 9.04, "PBE0-D3(BJ)": 8.75, "r²SCAN-D4": 8.47, "B2GP-PLYP-D3(BJ)": 8.57, "CCSD(T)": 8.73}], "agreement": {"margin": 0.05, "all methods": {"on_each_member's_sign": {"agree": 3, "disagree": 0}, "on_each_pair's_order": {"agree": 2, "disagree": 1}}, "PBE0-D3(BJ) against ωB97M-V": {"on_each_member's_sign": {"agree": 3, "disagree": 0}, "on_each_pair's_order": {"agree": 3, "disagree": 0}, "mean_difference": -0.06, "mean_absolute_difference_as_percent_of_the_mean_size": 2.5, "mean_absolute_difference_in_changes_between_members_as_percent_of_their_mean_size": 63.9}, "r²SCAN-D4 against ωB97M-V": {"on_each_member's_sign": {"agree": 3, "disagree": 0}, "on_each_pair's_order": {"agree": 2, "disagree": 1}, "mean_difference": -0.177, "mean_absolute_difference_as_percent_of_the_mean_size": 4.8, "mean_absolute_difference_in_changes_between_members_as_percent_of_their_mean_size": 114.5}, "B2GP-PLYP-D3(BJ) against ωB97M-V": {"on_each_member's_sign": {"agree": 3, "disagree": 0}, "on_each_pair's_order": {"agree": 3, "disagree": 0}, "mean_difference": -0.143, "mean_absolute_difference_as_percent_of_the_mean_size": 2.1, "mean_absolute_difference_in_changes_between_members_as_percent_of_their_mean_size": 65.1}, "CCSD(T) against ωB97M-V": {"on_each_member's_sign": {"agree": 3, "disagree": 0}, "on_each_pair's_order": {"agree": 3, "disagree": 0}, "mean_difference": -0.09, "mean_absolute_difference_as_percent_of_the_mean_size": 2.1, "mean_absolute_difference_in_changes_between_members_as_percent_of_their_mean_size": 55.4}}}, {"quantity": "the adiabatic ionisation energy, in eV", "methods_and_checks": ["Single points in PySCF, in a triple-zeta basis with diffuse functions (quadruple zeta for CCSD(T)), on ωB97X-D3(BJ) structures, with a shared spin–orbit shift and, unless the value is vertical, zero-point energy. A member may never have been made. Each ion has the lowest form that any start reached. Other isomers weren't searched for, and may lie lower. The check that follows covers only the members that are marked as within it. On 23 measured adiabatic ionisation energies of transition metals' compounds (small oxides, carbonyls, Cp compounds and three monofluorides), ωB97M-V is off by a mean of 0.22 eV (2.9%), which passes the limit of 5% that was set beforehand, as do its trends."], "members": [{"member": "RuO", "note": "The methods disagree on the spin of RuO⁺: the quartet is lower in PBE0-D3(BJ) and r²SCAN-D4, by up to 0.39 eV. The relaxed RuO⁺ is taken as the doublet in every method. In PBE0-D3(BJ) and r²SCAN-D4 the adiabatic ionisation energy is above the vertical one, by up to 0.38 eV in electronic energy, which a method's own lowest structures and states couldn't give. These are single points on ωB97X-D3(BJ)'s, so at least one of the two values is poor there. Its own record has more doubts.", "ωB97M-V": 8.33, "PBE0-D3(BJ)": 8.81, "r²SCAN-D4": 9.14, "B2GP-PLYP-D3(BJ)": 8.44, "CCSD(T)": 8.53}, {"member": "RuOI", "note": "The methods disagree on the spin of RuOI⁺: the quintet is lower in r²SCAN-D4, by up to 0.09 eV. The relaxed RuOI⁺ is taken as the singlet in every method. The doublet of RuOI lies too close to its quartet to be sure of its spin. Its own record has more doubts.", "ωB97M-V": 8.93, "PBE0-D3(BJ)": 8.96, "r²SCAN-D4": 8.9, "B2GP-PLYP-D3(BJ)": 8.78, "CCSD(T)": 8.76}, {"member": "RuOI2", "note": "The methods disagree on the spin of RuOI2: the triplet is lower in r²SCAN-D4, by up to 0.02 eV. The relaxed RuOI2 is taken as the singlet in every method.", "ωB97M-V": 9.05, "PBE0-D3(BJ)": 8.78, "r²SCAN-D4": 8.53, "B2GP-PLYP-D3(BJ)": 8.56, "CCSD(T)": 8.78}], "agreement": {"margin": 0.05, "all methods": {"on_each_member's_sign": {"agree": 3, "disagree": 0}, "on_each_pair's_order": {"agree": 0, "disagree": 3}}, "PBE0-D3(BJ) against ωB97M-V": {"on_each_member's_sign": {"agree": 3, "disagree": 0}, "on_each_pair's_order": {"agree": 1, "disagree": 1, "too_close_to_tell": 1}, "mean_difference": 0.08, "mean_absolute_difference_as_percent_of_the_mean_size": 3.0, "mean_absolute_difference_in_changes_between_members_as_percent_of_their_mean_size": 104.2}, "r²SCAN-D4 against ωB97M-V": {"on_each_member's_sign": {"agree": 3, "disagree": 0}, "on_each_pair's_order": {"agree": 0, "disagree": 3}, "mean_difference": 0.0867, "mean_absolute_difference_as_percent_of_the_mean_size": 5.2, "mean_absolute_difference_in_changes_between_members_as_percent_of_their_mean_size": 184.7}, "B2GP-PLYP-D3(BJ) against ωB97M-V": {"on_each_member's_sign": {"agree": 3, "disagree": 0}, "on_each_pair's_order": {"agree": 2, "disagree": 1}, "mean_difference": -0.177, "mean_absolute_difference_as_percent_of_the_mean_size": 2.9, "mean_absolute_difference_in_changes_between_members_as_percent_of_their_mean_size": 83.3}, "CCSD(T) against ωB97M-V": {"on_each_member's_sign": {"agree": 3, "disagree": 0}, "on_each_pair's_order": {"agree": 2, "disagree": 0, "too_close_to_tell": 1}, "mean_difference": -0.08, "mean_absolute_difference_as_percent_of_the_mean_size": 2.4, "mean_absolute_difference_in_changes_between_members_as_percent_of_their_mean_size": 65.3}}}, {"quantity": "the adiabatic electron affinity, in eV", "methods_and_checks": ["Single points in PySCF, in a triple-zeta basis with diffuse functions (quadruple zeta for CCSD(T)), on ωB97X-D3(BJ) structures, with a shared spin–orbit shift and, unless the value is vertical, zero-point energy. A member may never have been made. Each ion has the lowest form that any start reached. Other isomers weren't searched for, and may lie lower. The check that follows covers only the members that are marked as within it. On 36 measured adiabatic electron affinities of transition metals' compounds (mostly oxides and carbonyls, with only two halides), ωB97M-V is off by a mean of 0.20 eV (9.8%), which passes the limit of 12% that was set beforehand, as do its trends."], "members": [{"member": "RuO", "note": "In the reference determinant of B2GP-PLYP-D3(BJ), RuO⁻ is a mixture of spins (⟨S²⟩ is 4.10, against 3.75 for a pure quartet), which makes B2GP-PLYP-D3(BJ) less sure.", "ωB97M-V": 1.32, "PBE0-D3(BJ)": 1.18, "r²SCAN-D4": 1.26, "B2GP-PLYP-D3(BJ)": 1.18, "CCSD(T)": 1.45}, {"member": "RuOI", "note": "The doublet of RuOI lies too close to its quartet to be sure of its spin.", "ωB97M-V": 2.66, "PBE0-D3(BJ)": 2.55, "r²SCAN-D4": 2.44, "B2GP-PLYP-D3(BJ)": 2.45, "CCSD(T)": 2.59}, {"member": "RuOI2", "note": "The methods disagree on the spin of RuOI2: the triplet is lower in r²SCAN-D4, by up to 0.02 eV. The relaxed RuOI2 is taken as the singlet in every method.", "ωB97M-V": 3.31, "PBE0-D3(BJ)": 3.08, "r²SCAN-D4": 2.89, "B2GP-PLYP-D3(BJ)": 2.83, "CCSD(T)": 3.03}], "agreement": {"margin": 0.05, "all methods": {"on_each_member's_sign": {"agree": 3, "disagree": 0}, "on_each_pair's_order": {"agree": 3, "disagree": 0}}, "PBE0-D3(BJ) against ωB97M-V": {"on_each_member's_sign": {"agree": 3, "disagree": 0}, "on_each_pair's_order": {"agree": 3, "disagree": 0}, "mean_difference": -0.16, "mean_absolute_difference_as_percent_of_the_mean_size": 6.6, "mean_absolute_difference_in_changes_between_members_as_percent_of_their_mean_size": 6.0}, "r²SCAN-D4 against ωB97M-V": {"on_each_member's_sign": {"agree": 3, "disagree": 0}, "on_each_pair's_order": {"agree": 3, "disagree": 0}, "mean_difference": -0.233, "mean_absolute_difference_as_percent_of_the_mean_size": 9.6, "mean_absolute_difference_in_changes_between_members_as_percent_of_their_mean_size": 18.1}, "B2GP-PLYP-D3(BJ) against ωB97M-V": {"on_each_member's_sign": {"agree": 3, "disagree": 0}, "on_each_pair's_order": {"agree": 3, "disagree": 0}, "mean_difference": -0.277, "mean_absolute_difference_as_percent_of_the_mean_size": 11.4, "mean_absolute_difference_in_changes_between_members_as_percent_of_their_mean_size": 17.1}, "CCSD(T) against ωB97M-V": {"on_each_member's_sign": {"agree": 3, "disagree": 0}, "on_each_pair's_order": {"agree": 3, "disagree": 0}, "mean_difference": -0.0733, "mean_absolute_difference_as_percent_of_the_mean_size": 6.6, "mean_absolute_difference_in_changes_between_members_as_percent_of_their_mean_size": 20.6}}}, {"quantity": "the peak of the total cross section for ionisation by electrons, in Å²", "methods_and_checks": ["The binary-encounter-Bethe (BEB) model, on PySCF's Hartree–Fock orbitals with its threshold moved to DFT's ionisation energy, or on G₀W₀'s levels from ωB97X-D3(BJ). Both have core potentials beyond Ne. On 1 measured peak cross section of a transition metal's compound, BEB on Hartree–Fock's levels is off by 0.30 Å² (2.0%), but that is too few to judge."], "members": [{"member": "RuO", "BEB on Hartree–Fock's levels": 6.89, "BEB on G₀W₀'s levels": 8.33}, {"member": "RuOI", "note": "The doublet of RuOI lies too close to its quartet to be sure of its spin.", "BEB on Hartree–Fock's levels": 11.0, "BEB on G₀W₀'s levels": 12.6}, {"member": "RuOI2", "note": "The methods disagree on the spin of RuOI2: the triplet is lower in r²SCAN-D4, by up to 0.02 eV. The relaxed RuOI2 is taken as the singlet in every method.", "BEB on Hartree–Fock's levels": 15.1, "BEB on G₀W₀'s levels": 17.4}], "agreement": {"BEB on G₀W₀'s levels against BEB on Hartree–Fock's levels": {"on_each_member's_sign": {"agree": 3, "disagree": 0}, "on_each_pair's_order": {"agree": 3, "disagree": 0}, "mean_difference": 1.78, "mean_absolute_difference_as_percent_of_the_mean_size": 16.2, "mean_absolute_difference_in_changes_between_members_as_percent_of_their_mean_size": 10.5}}}, {"quantity": "the mean static electronic polarisability, in Å³", "methods_and_checks": ["ωB97M-V without its VV10 term, in PySCF, with all electrons in x2c-TZVPPall and diffuse functions. The polarisability is the electronic part alone, from the dipole in small static fields. The check that follows covers only the members that are marked as within it. On 16 measured polarisabilities (of hydrides, halides, three metallocenes and OsO4), ωB97M-V is off by a mean of 0.31 Å³ (3.6%), which passes the limit of 6% that was set beforehand, as do its trends."], "members": [{"member": "RuO", "ωB97M-V": 7.04}, {"member": "RuOI", "note": "The doublet of RuOI lies too close to its quartet to be sure of its spin.", "ωB97M-V": 11.8}, {"member": "RuOI2", "note": "The methods disagree on the spin of RuOI2: the triplet is lower in r²SCAN-D4, by up to 0.02 eV. The relaxed RuOI2 is taken as the singlet in every method.", "ωB97M-V": 17.4}]}]}